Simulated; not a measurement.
{"formula": "Ba3Al11", "space_group": "Immm", "property": "optical response and colour of a metal", "method": {"name": "r²SCAN", "program": "dft", "known_error": "In our tests on 21 metals, its reflectance near 633 nm missed the measured one by 4 percentage points in the median, but by 19 to 28 in copper, TiN and AuAl₂, and in an earlier test by 38 in VN."}, "notes": ["The spectrum is that of independent particles, without local fields or spin–orbit coupling. The free electrons' damping isn't calculated, but taken as 0.1 eV. The transitions between bands are smeared by 0.1 eV, and their lifetimes, which would smooth peaks and dips, are left out.", "A reflectance is a flat surface's at normal incidence, and the colour is that of its mirror reflection in daylight. They and ε are means over polarisations. The film is free-standing and has that mean ε, and the sunlight is AM1.5G. The sphere is far smaller than the wavelength, and a value for a range is a mean over photon energy.", "The lowest plasmon is taken as the first energy at which ε₁ rises through zero with an ε₂ under 2, or under 5 if that zero is sharp. The strongest peak of energy loss can lie far higher. Over 8 eV ε₁ often grazes zero, so the plasmon can be many eV wide, and another zero could have counted. Its energy hasn't been tested against measurement."], "values": {"unscreened_plasma_energy_of_free_electrons_eV": 3.77, "least_unscreened_plasma_energy_over_polarisations_eV": 3.23, "polarisation_of_plasmon_and_onset": "along c", "lowest_plasmon_eV": 11.93, "interband_onset_eV": null, "reflectance_percent": {"450 nm": 64, "550 nm": 63, "633 nm": 63, "650 nm": 63}, "permittivity_at_633_nm": {"ε1": -5.4, "ε2": 28}, "interband_ε2": {"0.5 eV": 81, "0.75 eV": 51, "1 eV": 35, "1.25 eV": 34, "1.5 eV": 29, "2 eV": 28, "3 eV": 15, "5 eV": 3.7}, "plasmonic_quality_−ε1/ε2_at_633_nm": 0.19, "colour_CIELAB": {"L*": 84, "a*": 0, "b*": -1, "C*": 1}, "sunlight_absorbed_by_an_opaque_piece_percent": 35, "daylight_through_a_10_nm_film_percent": 16, "width_of_hyperbolic_range_eV": 0.0, "absorption_of_a_small_sphere_in_water_um2_per_um3": {"400 to 700 nm": 12, "700 to 1350 nm": 4.4}, "mean_interband_ε2_from_800_to_2500_nm": 43}, "structure": {"cell": {"a": 4.631, "b": 10.488, "c": 13.608}, "sites": [["Ba", "2a", 0, 0, 0], ["Ba", "4i", 0, 0, 0.3096], ["Al", "2d", 0.5, 0, 0.5], ["Al", "4h", 0, 0.2111, 0.5], ["Al", "8l", 0, 0.2758, 0.1402], ["Al", "8l", 0, 0.3626, 0.3387]], "relaxed_in": "r²SCAN", "starting_structure": "a calculated one from the Alexandria database"}, "ground_state": {"method": "r²SCAN", "program": "dft", "energy_above_hull_meV_per_atom": 127, "magnetic_order": "none"}, "notes_on_the_results": {"notes": ["The free electrons' plasma energy is 3.77 eV (3.7 along a, 3.2 along b and 4.3 along c). The plasmon is given for light polarised along c, where the crystal conducts best. That polarisation's ε₁ first rises through zero at 1.63 eV, but with an ε₂ of 29 that is too damped to count as a plasmon. The lowest zero that is sharp, or has little loss, is the plasmon at 11.93 eV.", "For light polarised along c, the ε₂ of the transitions between bands is already over 1 at 0.3 eV, the lowest energy that is looked at, so no onset is given. A clear window, in which it stays under 1 just above the plasmon, is looked for only where the plasmon lies under 5 eV.", "At 633 nm, depending on the polarisation, it reflects 62% along a, 62% along b and 64% along c, a contrast of 2 points.", "The absorption of a small sphere of it in water has no strong, clear peak between 0.5 and 5 eV, but rises to 109 μm² per μm³ by 5 eV. The sphere's plasmon needs ε₁ near −3.5 and a small ε₂.", "From 1.39 eV to 1.76 eV, ε₁ is negative for one polarisation and positive for another. But to count as hyperbolic it has to be larger in size than ε₂ in both, and no such range is 0.05 eV wide. Within that stretch it comes nearest at 1.60 eV, where ε is 3.7 + 30i along a, −4.9 + 29i along b and −0.57 + 29i along c."]}, "run_times": {"this_property": ["r²SCAN single point with independent-particle optics (14 atoms, 288 k-points, 144-point k-mesh for the optics, 141 bands, k·p interpolation between the k-points): 44 s on 16 vCPUs (Intel Xeon)."]}}